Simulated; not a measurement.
{"formula": "CeRhGa", "space_group": "Pnma", "property": "Bader charges", "method": {"name": "r²SCAN, with Bader's analysis of the density", "program": "our DFT code", "known_error": "In our tests on over 100 crystals, our DFT code's and VASP's mean charges of an element differed by 0.01 e in the median, and by about 0.3 e at most, in perchlorates, where our DFT code's match a calculation with all the electrons."}, "notes": ["A Bader charge is not an oxidation state: in a salt it's usually smaller, and in an alloy it also counts how the atoms share the space.", "Our own script averages the atoms' charges, and gives any maximum of the density on a bond between two like atoms of a non-metal or metalloid to those atoms.", "Electrons between the atoms, as in an electride, count as an atom's unless the density has a maximum there.", "The remaining notes are on the crystal's structure and ground state.", "r²SCAN leaves the 4f electron of trivalent Ce at the Fermi level, which can make an insulator a metal. A partly filled 4f shell has several states in r²SCAN, and a calculation can end in one that is up to 0.1 eV per atom above the lowest.", "r²SCAN can give a metal moments that are too large, or that the real one lacks, and can choose the wrong order."], "caution": "The crystal's structure or ground state is in some doubt; see the notes after the results.", "structure": {"cell": {"a": 7.395, "b": 4.652, "c": 6.929}, "sites": [["Ce", "4c", 0.03, 0.25, 0.181], ["Rh", "4c", 0.3506, 0.25, 0.9377], ["Ga", "4c", 0.1904, 0.25, 0.6116]], "relaxed_in": "r²SCAN", "starting_structure": "a calculated one from the Materials Project"}, "values": {"mean_charges_e": {"Ce": 1.31, "Rh": -1.17, "Ga": -0.14}, "mean_basin_volumes_Å3": {"Ce": 20.7, "Rh": 21.8, "Ga": 17.0}}, "ground_state": {"method": "r²SCAN", "program": "our DFT code", "energy_above_hull_meV_per_atom": 25, "magnetic_order": "ferromagnetic", "kind_of_order_is_decided_in_this_method": false}, "notes_on_the_results": {"notes": ["The remaining notes are on the crystal's structure and ground state.", "The crystal lies 25 meV per atom above another structure of this formula, one from our own calculations in space group Pnma too but with its atoms arranged differently.", "The magnetic order is undecided, since the lowest states are too close to rank with confidence."]}, "run_times": {"this_property": ["Our DFT code, r²SCAN single point with Bader charges (12 atoms, 384 k-points, spin-polarised): 5.7 min on 16 vCPUs (AMD EPYC)."]}}